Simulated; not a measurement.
{"formula": "LiCrV(PO4)2(OH)2", "space_group": "P1", "property": "refractive index and optical absorption", "method": {"name": "r²SCAN+U by independent particles, moved to HSE06's gap, without excitons, local fields, phonons or spin–orbit coupling", "program": "dft", "known_error": "We have no test on magnets, and in our tests on 54 other crystals with direct gaps over 1.2 eV, it missed the refractive index measured below the gap by 3% on average."}, "notes": ["The onsets share the error of HSE06's gap. In our tests on 44 magnetic insulators of 3d metals, HSE06 missed the measured gap, mostly an edge of absorption, by 0.7 eV on average, and was usually too wide.", "Coordinates of k are in the reciprocal axes of the conventional cell.", "The remaining notes are on the crystal's structure and ground state.", "In our tests on oxides, the gap in r²SCAN with a U missed measured ones by 0.5 eV on average, and was about as often too wide as too narrow.", "r²SCAN+U can choose the wrong magnetic order, or give one to a crystal that really has none."], "caution": "Some of these results are doubtful; see the notes after them.", "values": {"refractive_index_at_long_wavelengths": 1.87, "electronic_permittivity": 3.5, "refractive_index_at_589_nm": 1.95, "refractive_index_at_589_nm_by_polarisation": {"at 28° from a": 1.88, "at 9° from c": 1.92, "at 42° from b": 2.05}, "birefringence_at_long_wavelengths": 0.116, "birefringence_at_589_nm": 0.17, "abbe_number": null, "onset_of_direct_absorption_at_1_per_μm_eV": 2.6, "onset_above_band_gap_eV": 0.04, "onset_of_direct_absorption_at_10_per_μm_eV": 3.2, "direct_absorption_at_589_nm_per_μm": 0, "efficiency_of_an_ideal_solar_cell_0.5_μm_thick_by_direct_absorption_percent": 9.6}, "structure": {"cell": {"a": 5.211, "b": 5.233, "c": 7.251, "alpha": 106.21, "beta": 109.13, "gamma": 98.6}, "sites": [["Li", "1a", -0.0265, -0.0116, -0.0122], ["Cr", "1a", 0.8041, 0.4169, 0.8661], ["V", "1a", 0.8083, 0.4299, 0.3747], ["H", "1a", 0.1454, 0.4482, 0.2034], ["H", "1a", 0.4821, 0.4692, 0.5531], ["P", "1a", 0.1415, 0.0848, 0.6368], ["P", "1a", 0.4775, 0.7671, 0.1033], ["O", "1a", 0.0565, 0.7802, 0.4881], ["O", "1a", 0.105, 0.2739, 0.5052], ["O", "1a", 0.1676, 0.6958, 0.958], ["O", "1a", 0.4465, 0.1568, 0.7837], ["O", "1a", 0.5044, 0.5832, 0.2387], ["O", "1a", 0.5552, 0.0746, 0.2395], ["O", "1a", 0.6833, 0.4825, 0.5989], ["O", "1a", 0.6729, 0.7327, 0.986], ["O", "1a", 0.9496, 0.1089, 0.758], ["O", "1a", 0.9429, 0.3561, 0.139]], "relaxed_in": "r²SCAN+U (U = 1 eV on Cr and 1 eV on V)", "starting_structure": "a calculated one from the Materials Project"}, "ground_state": {"method": "r²SCAN+U", "program": "dft", "energy_above_hull_meV_per_atom": 6, "magnetic_order": "ferromagnetic"}, "notes_on_the_results": {"notes": ["Every transition is moved up by 1.42 eV, which makes the least direct gap 2.58 eV, as in HSE06. That is also its band gap, to within 0.02 eV.", "The transition across r²SCAN+U's least direct gap, at the zone-boundary point k = (0.5, 0, −0.5), is weak: its Kane energy 2|p|²/m is 0.07 eV, as a mean over polarisations. No transition at that point up to 3.0 eV higher has a mean Kane energy of 1 eV.", "Some polarisation reaches 1 per μm at 2.58 eV, and at 2.95 eV all of them do, a spread of 0.37 eV. The first polarisation lies at 45° from b and the last at 42° from b, 83° apart.", "Up to 10 eV, the mean ε₂, smoothed by 0.1 eV, has peaks of 1.2 at 3.3 eV, 2.2 at 5.3 eV and 2.4 at 8.2 eV.", "The mean index rises by 0.1171 from 656 to 486 nm, for an Abbe number of 8.1, which doesn't count, since the crystal absorbs at or near those wavelengths.", "Sunlight (AM1.5G) offers 5.5 mA/cm² above the band gap of 2.56 eV, of which a film 500 nm thick on a mirror, with no reflection at its front, absorbs 4.6. With only the radiative loss of a perfect absorber with that gap, a film's efficiency would be 9.6%. That is as uncertain as the absorption near the edge.", "The shift exceeds the gap that it corrects, so the strength of the absorption near the edge is uncertain. Where that absorption is strong, the index is uncertain too, even at long wavelengths. In a magnet one shift for all transitions is crude, and those within an ion's own shell, which colour many such crystals, are missing.", "The remaining notes are on the crystal's structure and ground state.", "The gap depends on the magnetic order: on the k-points of the final runs in r²SCAN+U, an order with opposed spins at +0.5 meV per Cr or V atom has a gap about 0.4 eV wider than the given order's."]}, "run_times": {"this_property": ["HSE06 single point with band energies (17 atoms, 45 k-points, bands at 8 k-points, spin-polarised): 98 s on 16 vCPUs (Intel Xeon).", "r²SCAN+U single point with independent-particle optics (17 atoms, 320 k-points, 106 bands, k·p interpolation between the k-points, spin-polarised): 2.7 min on 16 vCPUs (Intel Xeon).", "r²SCAN+U single point with independent-particle optics (17 atoms, 320 k-points, 1 k-point for the optics, 32 empty bands, spin-polarised): 77 s on 16 vCPUs (Intel Xeon).", "Together these used 89 vCPU-minutes."]}}